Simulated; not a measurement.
{"formula": "ScTiFeCo", "space_group": "F-43m", "property": "Bader charges", "method": {"name": "r²SCAN, with Bader's analysis of the density", "program": "our DFT code", "known_error": "In our tests on over 100 crystals, our DFT code's and VASP's mean charges of an element differed by 0.01 e in the median, and by about 0.3 e at most, in perchlorates, where our DFT code's match a calculation with all the electrons."}, "notes": ["A Bader charge is not an oxidation state: in a salt it's usually smaller, and in an alloy it also counts how the atoms share the space.", "Our own script averages the atoms' charges, and gives any maximum of the density on a bond between two like atoms of a non-metal or metalloid to those atoms.", "Electrons between the atoms, as in an electride, count as an atom's unless the density has a maximum there.", "The remaining notes are on the crystal's structure and ground state.", "r²SCAN puts the magnetic metals Cr, Fe and Co too low in energy beside many of their compounds, so one that has been made can seem unstable, most of all where that element is among its competing phases.", "r²SCAN can give a metal moments that are too large, or that the real one lacks, and can choose the wrong order."], "caution": "The crystal's structure or ground state is in some doubt; see the notes after the results.", "structure": {"cell": {"a": 6.08}, "sites": [["Sc", "4a", 0, 0, 0], ["Ti", "4b", 0.5, 0.5, 0.5], ["Fe", "4c", 0.25, 0.25, 0.25], ["Co", "4d", 0.75, 0.75, 0.75]], "relaxed_in": "r²SCAN", "starting_structure": "a calculated one from the Alexandria database"}, "values": {"mean_charges_e": {"Sc": 1.41, "Ti": 1.21, "Fe": -1.27, "Co": -1.35}, "mean_basin_volumes_Å3": {"Sc": 9.9, "Ti": 10.7, "Fe": 17.8, "Co": 17.8}}, "ground_state": {"method": "r²SCAN", "program": "our DFT code", "energy_above_hull_meV_per_atom": 115, "magnetic_order": "antiferromagnetic"}, "notes_on_the_results": {"notes": ["The remaining notes are on the crystal's structure and ground state.", "In its magnetic order, a distortion strains the crystal by up to 1.0%, which is averaged out in the structure that is given."]}, "run_times": {"this_property": ["Our DFT code, r²SCAN single point with Bader charges (8 atoms, 768 k-points, spin-polarised): 4.8 min on 4 vCPUs (Intel Xeon)."]}}